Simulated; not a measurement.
{"material": "ZrO2 with In on 6.25% of the cation sites and Nb on 6.25% of the cation sites, stress-free", "series": ["Fluorite oxides with 2 In on cation sites and 2 Nb on cation sites, in a cell of 32 formula units, stress-free: the host changes", "ZrO2 with 2 X on cation sites and 2 Nb on cation sites, in a cell of 32 formula units, stress-free: the element X changes", "ZrO2 with n In on cation sites and n Nb on cation sites, in a cell of 32 formula units, stress-free: the number n changes"], "method": "Plane-wave PAW DFT in our DFT code, with static nuclei, in a neutral periodic cell of 32 formula units, Zr28In2Nb2O64. Structures were searched with the learned potential PET-MAD, which also proposed the steps, and relaxed on r²SCAN+rVV10's forces at the k-point (¼, ¼, ¼). Values in r²SCAN, PBEsol and LDA are each relaxed again in that functional, on its own lattice, and HSE06's are single points on the r²SCAN+rVV10 structures. Energies, gaps and charges are taken on four k-points that include Γ, after a search for lower electronic states, which also tries spin in the main method, and in the others if the gap is narrow. A gap is between the last filled and the first empty level there, a defect's included. The smooth cutoff is centred at 570 eV, or 510 eV in HSE06. The cell's edges are free and its angles held, but for the monoclinic phase's own. The polar phase's long axis is a, its polar and spacer layers alternate along b, and its polar axis is c. Space groups are those of the pure oxides. Each phase was tested for a plateau by relaxing its atoms further, towards 0.001 eV/Å, and then its cell if they moved, and any fall of over 0.5 meV per formula unit was kept. The cations are in one fixed quasi-random arrangement. Coordinations are Hoppe's effective ones, with their weighted bond lengths. The search for the tetragonal phase leans against forms in which Hf and Zr lose their eighth bond, and of two searches for a sevenfold phase, one that keeps it whole is preferred to one that half collapses. Two cells' levels are lined up by the mean electrostatic potential at their O atoms. There is no vibrational, surface or interface energy.", "known_errors": ["The checks against measurements give mean differences, for r²SCAN+rVV10 unless another method is named. Our marks were set beforehand. A value's is in brackets, and changes between compositions or stresses have to be within 50% of their size, with 80% going the right way.", "The polar phase's lattice constants, against measured ones of HfO2 with Ce, Y or Zr and of ZrO2: 0.6% off on 16 values (mark 1%). This met our marks.", "The HSE06 gap, against a film of Hf0.5Zr0.5O2: 6% too high on 1 value (mark 10%). This met our marks.", "The tetragonal phase's energy over the monoclinic's at 0 K, against the heats of that change in hot HfO2 and ZrO2: 28% too high on 2 values (mark 30%); the change is 98% off. This missed our marks.", "Whether the dopants with which one lab found a high remanent polarisation (Y, La, Sr, Ba, Nd, Sm and Er) favour polar over monoclinic HfO2, at 6.25%, more than those with a low one (Al, Ga, In, Mg, Co and Ni): 42 of 42 pairs go the right way. This met our marks. The order within either group wasn't tested.", "Which way HfO2's phases move with more Y, Sr, Ba, Mg or Ce, against experiment: 5 of 6 go the right way. This met our marks. The wrong one is Mg's.", "Other dopants weren't checked, nor the effects of vacancies or strain.", "VASP's r²SCAN+rVV10 differs by 6% on 23 energies (of 36 meV per formula unit on average).", "In undoped crystals, on 33 energies (of 47 meV per formula unit on average), the differences from the RPA are 6% for r²SCAN+rVV10, 33% for r²SCAN, 13% for PBEsol, 35% for LDA and 50% for HSE06.", "A doped cell's stress-free phases are searched twice, the second time harder. So a lower form may remain.", "Another quasi-random arrangement of the dopants changed 84 energies between phases by 24% on average, and 28 meV per formula unit at most."], "energy_over_the_polar_phase_meV_per_formula_unit": {"monoclinic (P2₁/c)": {"r²SCAN+rVV10": -27.2, "r²SCAN": -42.7, "PBEsol": -44.7, "LDA": -32.1, "HSE06": -53.9, "methods_agree_on_the_sign": "yes"}, "antipolar orthorhombic (Pbca)": {"r²SCAN+rVV10": -11.4, "r²SCAN": -6.8, "PBEsol": -8.6, "LDA": -11.2, "HSE06": -3.6, "methods_agree_on_the_sign": "yes"}, "tetragonal (P4₂/nmc)": {"r²SCAN+rVV10": 27.4, "r²SCAN": 28.4, "PBEsol": 27.8, "LDA": 18.4, "HSE06": 29.4, "methods_agree_on_the_sign": "yes"}}, "lowest_of_these": {"r²SCAN+rVV10": "monoclinic", "r²SCAN": "monoclinic", "PBEsol": "monoclinic", "LDA": "monoclinic", "HSE06": "monoclinic"}, "r²SCAN+rVV10_over_the_polar_phase_in_two_other_quasi_random_arrangements_searched_once_meV_per_formula_unit": [{"monoclinic": -31.8, "antipolar": -14.4, "tetragonal": 18.9}, {"monoclinic": -28.5, "antipolar": -13.7, "tetragonal": 32.7, "Pbcn": 84.7}], "changes": {"from": "ZrO2, stress-free", "the monoclinic (P2₁/c) phase's energy over the polar phase's, in meV per formula unit": {"r²SCAN+rVV10": 7.0, "r²SCAN": 7.7, "PBEsol": 8.0, "LDA": 7.4, "HSE06": 8.8, "methods_agree_on_the_sign": "yes"}, "the antipolar orthorhombic (Pbca) phase's energy over the polar phase's, in meV per formula unit": {"r²SCAN+rVV10": 2.4, "r²SCAN": 3.2, "PBEsol": 2.6, "LDA": 2.0, "HSE06": 3.8, "methods_agree_on_the_sign": "too close to tell"}, "the tetragonal (P4₂/nmc) phase's energy over the polar phase's, in meV per formula unit": {"r²SCAN+rVV10": 0.6, "r²SCAN": -2.0, "PBEsol": 1.8, "LDA": 8.3, "HSE06": -2.3, "methods_agree_on_the_sign": "no"}, "the polar phase's gap, in eV": {"r²SCAN+rVV10": -0.8, "r²SCAN": -0.8, "PBEsol": -0.7, "LDA": -0.71, "HSE06": -0.82, "methods_agree_on_the_sign": "yes"}, "the polar phase's last filled and first empty levels, in eV": {"HSE06": [0.04, -0.78]}}, "phases": {"polar orthorhombic (Pca2₁)": {"search": "PET-MAD relaxed 51 starts, of which 51 kept this phase, and r²SCAN+rVV10 refined 2.", "r²SCAN+rVV10": {"a_b_c_A": [5.27, 5.052, 5.08], "volume_per_cation_site_A3": 33.81, "by_element": {"In": {"coordination": 6.5, "bond_A": 2.195, "bader_charge_e": 2.03}, "Zr": {"coordination": 6.7, "bond_A": 2.145, "bader_charge_e": 2.69}, "Nb": {"coordination": 6.4, "bond_A": 2.042, "bader_charge_e": 2.88}, "O": {"coordination": 3.4, "bond_A": 2.137, "bader_charge_e": -1.33}}, "mean_anion_shifts_from_fluorite_A": {"tetragonal_along_a": 0.362, "polar_along_c": 0.285, "antipolar_along_c": 0.282}, "rms_shift_from_the_pure_phase_A": 0.06}, "r²SCAN": {"a_b_c_A": [5.288, 5.063, 5.096]}, "PBEsol": {"a_b_c_A": [5.258, 5.043, 5.071]}, "LDA": {"a_b_c_A": [5.213, 5.008, 5.03]}, "gap_eV": {"r²SCAN+rVV10": 3.6, "r²SCAN": 3.6, "PBEsol": 3.17, "LDA": 3.19, "HSE06": 4.7}}, "monoclinic (P2₁/c)": {"search": "PET-MAD relaxed 51 starts, of which 51 kept this phase, and r²SCAN+rVV10 refined 2.", "r²SCAN+rVV10": {"a_b_c_A": [5.282, 5.118, 5.225], "angles_deg": [90.0, 90.0, 99.0], "volume_per_cation_site_A3": 34.89, "by_element": {"In": {"coordination": 6.5, "bond_A": 2.192, "bader_charge_e": 2.04}, "Zr": {"coordination": 6.7, "bond_A": 2.141, "bader_charge_e": 2.68}, "Nb": {"coordination": 6.5, "bond_A": 2.045, "bader_charge_e": 2.88}, "O": {"coordination": 3.4, "bond_A": 2.136, "bader_charge_e": -1.33}}}, "r²SCAN": {"a_b_c_A": [5.328, 5.145, 5.216], "angles_deg": [90.0, 90.0, 99.2]}, "PBEsol": {"a_b_c_A": [5.292, 5.12, 5.205], "angles_deg": [90.0, 90.0, 99.4]}, "LDA": {"a_b_c_A": [5.233, 5.076, 5.176], "angles_deg": [90.0, 90.0, 99.3]}, "gap_eV": {"r²SCAN+rVV10": 3.55, "r²SCAN": 3.52, "PBEsol": 3.08, "LDA": 3.12, "HSE06": 4.61}, "last_filled_and_first_empty_levels'_shifts_from_the_polar_phase_eV": {"HSE06": [-0.01, -0.1]}}, "antipolar orthorhombic (Pbca)": {"search": "PET-MAD relaxed 51 starts, of which 51 kept this phase, and r²SCAN+rVV10 refined 2.", "r²SCAN+rVV10": {"a_b_c_A": [5.253, 5.025, 5.08], "volume_per_cation_site_A3": 33.52, "by_element": {"In": {"coordination": 6.8, "bond_A": 2.208, "bader_charge_e": 2.04}, "Zr": {"coordination": 6.8, "bond_A": 2.148, "bader_charge_e": 2.69}, "Nb": {"coordination": 6.7, "bond_A": 2.052, "bader_charge_e": 2.88}, "O": {"coordination": 3.4, "bond_A": 2.141, "bader_charge_e": -1.33}}}, "r²SCAN": {"a_b_c_A": [5.262, 5.038, 5.094]}, "PBEsol": {"a_b_c_A": [5.243, 5.016, 5.07]}, "LDA": {"a_b_c_A": [5.205, 4.98, 5.028]}, "gap_eV": {"r²SCAN+rVV10": 3.65, "r²SCAN": 3.63, "PBEsol": 3.21, "LDA": 3.23, "HSE06": 4.74}, "last_filled_and_first_empty_levels'_shifts_from_the_polar_phase_eV": {"HSE06": [-0.12, -0.08]}}, "tetragonal (P4₂/nmc)": {"search": "PET-MAD relaxed 51 starts, of which 51 kept this phase, and r²SCAN+rVV10 refined 7.", "r²SCAN+rVV10": {"a_b_c_A": [5.224, 5.083, 5.078], "volume_per_cation_site_A3": 33.71, "by_element": {"In": {"coordination": 6.0, "bond_A": 2.183, "bader_charge_e": 2.03}, "Zr": {"coordination": 6.5, "bond_A": 2.148, "bader_charge_e": 2.7}, "Nb": {"coordination": 4.5, "bond_A": 1.944, "bader_charge_e": 2.85}, "O": {"coordination": 3.2, "bond_A": 2.134, "bader_charge_e": -1.33}}, "rms_shift_from_the_pure_phase_A": 0.1, "share_of_Hf_and_Zr_with_eight_bonds_of_those_that_vacancies_allow": 1}, "r²SCAN": {"a_b_c_A": [5.251, 5.094, 5.09]}, "PBEsol": {"a_b_c_A": [5.206, 5.072, 5.068]}, "LDA": {"a_b_c_A": [5.137, 5.033, 5.03]}, "gap_eV": {"r²SCAN+rVV10": 3.75, "r²SCAN": 3.77, "PBEsol": 3.31, "LDA": 3.28, "HSE06": 4.85}, "last_filled_and_first_empty_levels'_shifts_from_the_polar_phase_eV": {"HSE06": [-0.16, -0.02]}}, "non-polar orthorhombic (Pbcn)": {"search": "PET-MAD relaxed 51 starts, of which 51 kept this phase, and r²SCAN+rVV10 refined 2.", "not_found": "In r²SCAN+rVV10 it relaxed to a structure nearer to the tetragonal phase. It ended 0.10 Å rms from the pure tetragonal phase, with 0 atoms over 0.7 Å from its sites, and 4% of the way to the antipolar phase. That end lies at +27.4 meV per formula unit from the polar phase."}}, "r²SCAN+rVV10_structure_of_the_polar_phase": {"cell_A": [[10.54, 0.0, 0.0], [0.0, 10.103, 0.0], [0.0, 0.0, 10.161]], "fractional_positions": {"In": "0.0160 0.0065 0.0040; 0.5182 0.5031 0.5037", "Zr": "0.0165 0.0090 0.4987; 0.9847 0.2412 0.2495; 0.9860 0.2397 0.7500; 0.0144 0.5088 0.0006; 0.0137 0.5082 0.4997; 0.9835 0.7429 0.2524; 0.9830 0.7429 0.7515; 0.2352 0.0097 0.2484; 0.2331 0.0084 0.7503; 0.2634 0.2402 0.9966; 0.2663 0.2422 0.4988; 0.2341 0.5074 0.7502; 0.2671 0.7432 0.9968; 0.2635 0.7415 0.5003; 0.5143 0.0088 0.0018; 0.5139 0.0077 0.4970; 0.4874 0.2444 0.2535; 0.4843 0.2396 0.7503; 0.5152 0.5087 0.9976; 0.4851 0.7398 0.2498; 0.7355 0.0097 0.2487; 0.7376 0.0091 0.7539; 0.7655 0.2428 0.0008; 0.7660 0.2408 0.5011; 0.7332 0.5099 0.2496; 0.7345 0.5082 0.7498; 0.7668 0.7445 0.0001; 0.7636 0.7412 0.4996", "Nb": "0.2337 0.5101 0.2489; 0.4847 0.7399 0.7458", "O": "0.1361 0.1505 0.1289; 0.1175 0.1450 0.3760; 0.1342 0.1431 0.6247; 0.1208 0.1476 0.8731; 0.0688 0.4168 0.1874; 0.1868 0.4135 0.4218; 0.0681 0.4084 0.6777; 0.1844 0.4121 0.9313; 0.1418 0.6404 0.1296; 0.1140 0.6427 0.3751; 0.1353 0.6420 0.6256; 0.1150 0.6436 0.8771; 0.0698 0.9080 0.1896; 0.1862 0.9104 0.4317; 0.0693 0.9070 0.6772; 0.1871 0.9077 0.9269; 0.3841 0.1155 0.1264; 0.3668 0.1035 0.3756; 0.3836 0.1026 0.6256; 0.3666 0.1040 0.8764; 0.3119 0.3543 0.1851; 0.4322 0.3339 0.4308; 0.3165 0.3402 0.6796; 0.4317 0.3404 0.9317; 0.3820 0.6031 0.1253; 0.3530 0.6077 0.3673; 0.3885 0.6114 0.6261; 0.3680 0.6085 0.8713; 0.3218 0.8455 0.1715; 0.4332 0.8374 0.4303; 0.3208 0.8344 0.6862; 0.4389 0.8370 0.9214; 0.6342 0.1448 0.1261; 0.6159 0.1424 0.3751; 0.6338 0.1370 0.6263; 0.6135 0.1447 0.8772; 0.5656 0.4098 0.1778; 0.6875 0.4049 0.4251; 0.5695 0.4063 0.6899; 0.6851 0.4149 0.9333; 0.6325 0.6445 0.1229; 0.6166 0.6456 0.3740; 0.6310 0.6500 0.6309; 0.6106 0.6501 0.8713; 0.5658 0.9104 0.1818; 0.6830 0.9109 0.4332; 0.5613 0.8988 0.6858; 0.6839 0.9140 0.9347; 0.8818 0.1078 0.1258; 0.8668 0.1065 0.3752; 0.8860 0.1044 0.6255; 0.8613 0.1131 0.8721; 0.8197 0.3430 0.1796; 0.9368 0.3380 0.4322; 0.8177 0.3406 0.6796; 0.9359 0.3415 0.9314; 0.8858 0.6085 0.1255; 0.8651 0.6050 0.3760; 0.8830 0.6063 0.6255; 0.8642 0.6053 0.8761; 0.8156 0.8397 0.1821; 0.9329 0.8392 0.4322; 0.8146 0.8410 0.6807; 0.9301 0.8380 0.9268"}}, "run_times": ["one phase's search with PET-MAD, and its r²SCAN+rVV10 relaxations in our DFT code, 20 runs (96 atoms): 119 to 1,010 s each on 8 vCPUs (AMD EPYC, Intel Xeon).", "tighter r²SCAN+rVV10 relaxations of the phases in our DFT code, 13 runs (96 atoms): 46 to 468 s each on 8 vCPUs (AMD EPYC, Intel Xeon).", "r²SCAN+rVV10 single points in our DFT code, with a search for lower electronic states and Bader charges (96 atoms): 1,831 s on 16 vCPUs (AMD EPYC).", "the phases, bands and saddle relaxed again in r²SCAN, in our DFT code, with steps from PET-MAD (96 atoms): 3,185 s on 8 vCPUs (Intel Xeon).", "tighter r²SCAN relaxations of the phases in our DFT code (96 atoms): 218 s on 8 vCPUs (Intel Xeon).", "r²SCAN single points in our DFT code, with a search for lower electronic states (96 atoms): 249 s on 16 vCPUs (AMD EPYC).", "the phases, bands and saddle relaxed again in PBEsol, in our DFT code, with steps from PET-MAD (96 atoms): 1,816 s on 8 vCPUs (AMD EPYC).", "tighter PBEsol relaxations of the phases in our DFT code (96 atoms): 129 s on 8 vCPUs (AMD EPYC).", "PBEsol single points in our DFT code, with a search for lower electronic states (96 atoms): 152 s on 16 vCPUs (Intel Xeon).", "the phases, bands and saddle relaxed again in LDA, in our DFT code, with steps from PET-MAD (96 atoms): 1,716 s on 8 vCPUs (Intel Xeon).", "tighter LDA relaxations of the phases in our DFT code (96 atoms): 106 s on 8 vCPUs (AMD EPYC).", "LDA single points in our DFT code, with a search for lower electronic states (96 atoms): 138 s on 16 vCPUs (AMD EPYC).", "HSE06 single points in our DFT code, with a search for lower electronic states (96 atoms): 2,638 s on 16 vCPUs (AMD EPYC).", "r²SCAN+rVV10 single points in our DFT code, with a search for lower electronic states, 3 runs (96 atoms): 102 to 172 s each on 16 vCPUs (Intel Xeon, Intel Xeon 6975P-C).", "HSE06 single points in our DFT code, with a search for lower electronic states (96 atoms): 64 s on one H100."]}